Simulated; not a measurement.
{"material": "amorphous SiO₂/largely crystalline HfO₂ with an oxide layer of 75% Pa and 25% V", "family": "dipole layers between amorphous silica and largely crystalline hafnia", "design": {"dopant": "V", "codopant": "Pa", "share": 75}, "added_cations_1e14_per_cm2": {"Pa": 5.44, "V": 1.81}, "method": "Learned potentials made this structure. NEP89 quenched the two films, and PET-MAD relaxed them, and then, with every mass set to 25 u, melted the middle of the stack at 5000 K, held it at 3200 K for 4.5 ps, cooled it to 1400 K in 9 ps and then to 100 K, and relaxed it. r²SCAN at 500 eV (PAW, Γ point, dipole correction) then relaxed it for up to 12 steps, towards 0.12 eV/Å. Atoms tagged 0 stayed where the potentials put them, and those tagged 2 moved as one body. The undoped stacks' and crystalline oxides' values were calculated beforehand in the DFT code, with the same PAW files. A threshold shift is the vacuum step of a blank, which is the same stack with a layer of HfO₂, less this stack's.", "check_against_measurements": "This method missed its check: for six elements, differences between mean shifts were 0.32 V off, where 0.25 was allowed and predicting no change gives 0.44. That supports a large change's direction, and not its size. The other quantities are unchecked. No measured shift was compared for Pa. No measured shift was compared for V.", "limits": "There is no silicon channel, gate metal or fixed charge, and the layer was put at the interface by hand. The potentials have no explicit long-range electrostatics. PET-MAD's energies favour large dipoles more than r²SCAN's do, so it probably exaggerates differences between layers. The slab's free faces can set its gap. The melt's height is fixed by an assumed volume for each oxide, which the added thickness mostly repeats.", "note": "This is one small glass. Its step scatters from glass to glass by 0.6 to 1.2 V, depending on the layer, so only the mean of many is a prediction. A state's shares are as the DFT code divides it among the atoms, and another division would give other shares.", "zero_of_the_shifts": "The blank only adds HfO₂ to HfO₂, which should shift nothing, yet its vacuum step lies 0.26 ± 0.05 V from that of the stack with no layer, for an unknown cause. So the zero of these shifts is unsure by about that much, and those from the blank were mostly more negative than the measured ones.", "threshold_shift_of_all_cells_V": {"mean": -0.267, "standard_error": 0.06, "cells": 127, "mean_from_the_stack_with_no_layer": -0.001}, "r2SCAN": {"vacuum_step_hafnia_less_silica_eV": -1.164, "slab_gap_eV": 2.509, "highest_filled_state_shares": {"O": 0.95, "Si": 0.0, "Hf": 0.05, "Pa": 0.0, "V": 0.0}, "lowest_empty_state_shares": {"O": 0.1, "Si": 0.0, "Hf": 0.0, "Pa": 0.86, "V": 0.04}, "threshold_shift_V": 0.019, "largest_force_left_eV_per_angstrom": 0.627, "dopants": {"Pa": {"effective_coordination_number": 5.56, "oxygen_bond_angstrom": 2.193, "share_of_its_oxygens_on_Si": 0.39, "share_of_its_oxygens_on_Hf": 0.57}, "V": {"effective_coordination_number": 3.73, "oxygen_bond_angstrom": 1.707, "share_of_its_oxygens_on_Si": 0.0, "share_of_its_oxygens_on_Hf": 0.75}}, "Si_O_Si_bridges": 41, "oxygens_on_one_Si": 14, "O_O_bonds": 0}, "structure_from_the_learned_potentials": {"cell_angstrom": [10.5, 10.5, 30.0], "elements": "O O O O O O O O O Si O O Si Si O Si Si Si O O O O O O O Si O O O O O Si O O O O O O O O O O Si Si Si O Si O O O Si O O O Si Si O O Si Si Si O Si O Si Si O O Si O Si Si O Hf O O Hf Hf Hf O O Hf Hf O O O O Hf O O O O Hf Hf Hf Hf Hf O O O O Hf Hf O O O Hf O Hf O O O Hf Hf O O Hf O O Hf O Hf O O O Hf Hf O O O O O O Hf O O O O O O O O O O O Pa O Pa O O O O Pa O Pa O V O O O O O V O O O Pa O O O O Pa", "tags": "0110111011010100010100100010011100100001110011011111110100010000010011112111221212211112112211111122211222221222112122222212122111112212221211111111111111111111111111111111", "positions_angstrom": [[2.528, 2.356, 7.913], [2.844, 8.117, 11.169], [9.079, 10.078, 10.977], [9.384, 2.866, 5.64], [1.87, 0.71, 18.426], [0.772, 4.728, 13.682], [8.82, 5.599, 12.357], [5.701, 1.542, 8.298], [3.968, 2.241, 10.344], [2.393, 8.588, 9.69], [9.777, 0.232, 5.91], [2.516, 4.106, 11.728], [1.121, 2.605, 8.687], [8.603, 9.689, 12.5], [4.651, 5.591, 5.371], [5.046, 5.304, 8.525], [5.757, 1.38, 6.686], [9.907, 9.224, 9.879], [10.267, 6.33, 7.726], [5.15, 1.029, 13.748], [6.161, 8.542, 8.028], [0.676, 4.146, 8.531], [4.903, 8.003, 12.939], [8.3, 8.687, 6.359], [2.06, 7.514, 8.511], [2.782, 2.344, 6.295], [4.9, 4.219, 13.121], [6.246, 7.569, 5.585], [6.214, 5.723, 7.493], [9.56, 7.68, 10.378], [1.036, 9.461, 9.901], [1.711, 5.306, 12.505], [2.756, 3.814, 5.607], [6.211, 10.37, 6.211], [6.566, 2.395, 10.803], [10.495, 1.789, 7.846], [9.468, 9.701, 8.365], [2.093, 6.323, 6.201], [4.251, 1.66, 6.072], [3.804, 9.204, 9.111], [1.341, 2.246, 10.232], [5.931, 8.659, 10.604], [6.706, 8.83, 6.531], [8.045, 3.649, 6.227], [3.273, 7.962, 12.728], [4.171, 2.998, 17.476], [3.29, 5.213, 6.189], [6.314, 6.24, 11.622], [7.057, 1.085, 15.546], [4.751, 6.692, 9.325], [3.744, 9.433, 16.998], [5.522, 4.102, 9.464], [7.683, 0.352, 13.089], [0.757, 6.022, 11.386], [1.117, 7.121, 7.24], [6.727, 1.31, 13.93], [1.428, 1.684, 5.646], [7.371, 4.934, 5.399], [9.78, 4.975, 8.492], [2.617, 2.558, 11.21], [6.162, 5.963, 5.888], [6.855, 2.518, 6.25], [9.676, 9.382, 6.794], [8.59, 4.231, 7.667], [10.389, 1.69, 6.214], [5.152, 8.279, 9.243], [3.717, 4.89, 7.719], [0.492, 8.458, 6.549], [6.212, 7.837, 11.97], [9.134, 5.183, 9.947], [5.427, 2.439, 9.664], [9.686, 6.212, 11.096], [3.737, 9.045, 24.629], [5.704, 1.81, 17.025], [9.015, 8.16, 19.688], [2.226, 3.484, 18.767], [1.988, 2.644, 24.199], [1.989, 7.893, 24.197], [0.3, 4.104, 18.721], [7.24, 6.604, 24.566], [5.267, 3.356, 19.887], [3.737, 5.229, 23.099], [5.488, 7.892, 24.198], [9.938, 2.682, 19.702], [7.283, 5.502, 20.892], [5.796, 3.332, 15.472], [8.758, 0.351, 18.489], [0.242, 10.48, 23.098], [7.217, 2.794, 13.368], [1.585, 5.929, 18.613], [0.236, 3.795, 24.623], [5.487, 9.36, 22.81], [2.067, 10.197, 20.077], [5.662, 1.418, 20.511], [3.979, 4.588, 19.019], [8.634, 8.868, 17.902], [7.216, 4.103, 19.348], [4.838, 8.423, 16.35], [0.239, 6.605, 24.565], [3.739, 1.355, 24.572], [1.989, 4.109, 22.807], [3.178, 0.817, 14.107], [2.366, 2.052, 17.13], [8.99, 9.364, 22.806], [1.99, 1.382, 22.617], [8.991, 6.634, 22.611], [8.988, 2.642, 24.192], [0.239, 9.047, 24.623], [8.995, 1.089, 20.429], [7.235, 3.793, 24.619], [5.485, 1.38, 22.611], [7.239, 1.354, 24.562], [9.049, 6.442, 20.523], [2.211, 6.748, 20.492], [5.488, 6.632, 22.614], [0.249, 0.174, 20.949], [5.486, 2.643, 24.193], [8.988, 4.112, 22.804], [8.994, 1.384, 22.61], [0.238, 5.228, 23.097], [1.991, 6.631, 22.614], [7.238, 10.477, 23.097], [7.806, 7.628, 16.522], [3.738, 3.796, 24.625], [6.603, 8.336, 18.639], [7.237, 5.229, 23.097], [3.738, 10.478, 23.103], [0.354, 5.578, 20.872], [4.068, 6.704, 19.046], [9.157, 3.146, 15.137], [3.453, 5.119, 20.902], [3.925, 0.24, 20.9], [1.991, 9.357, 22.805], [8.99, 7.895, 24.194], [7.148, 0.012, 20.967], [3.738, 6.604, 24.569], [0.238, 1.354, 24.569], [5.486, 4.11, 22.803], [3.617, 8.122, 21.181], [7.239, 9.045, 24.622], [2.25, 9.085, 16.498], [9.431, 10.097, 16.162], [7.468, 2.499, 20.538], [4.305, 5.498, 15.564], [2.69, 9.221, 13.629], [5.184, 8.322, 20.017], [3.776, 9.377, 18.619], [6.052, 6.628, 16.374], [2.696, 6.479, 13.092], [1.455, 0.756, 15.275], [5.956, 5.184, 18.086], [7.625, 8.361, 12.568], [9.408, 5.291, 14.642], [3.151, 2.774, 15.019], [0.643, 9.158, 15.105], [2.537, 1.537, 12.44], [0.896, 6.574, 17.12], [10.368, 5.192, 16.805], [0.417, 2.723, 17.151], [4.005, 0.505, 16.408], [5.769, 0.75, 18.645], [10.424, 8.007, 17.273], [4.45, 3.978, 14.781], [9.957, 9.56, 13.375], [1.922, 6.668, 15.899], [7.469, 2.786, 17.662], [6.769, 4.254, 12.017], [7.258, 5.644, 14.823], [8.949, 5.16, 18.953], [10.094, 7.2, 14.609], [1.373, 8.406, 19.844], [9.084, 1.695, 16.593]]}, "structure_after_r2SCAN": {"cell_angstrom": [10.5, 10.5, 30.0], "elements": "O O O O O O O O O Si O O Si Si O Si Si Si O O O O O O O Si O O O O O Si O O O O O O O O O O Si Si Si O Si O O O Si O O O Si Si O O Si Si Si O Si O Si Si O O Si O Si Si O Hf O O Hf Hf Hf O O Hf Hf O O O O Hf O O O O Hf Hf Hf Hf Hf O O O O Hf Hf O O O Hf O Hf O O O Hf Hf O O Hf O O Hf O Hf O O O Hf Hf O O O O O O Hf O O O O O O O O O O O Pa O Pa O O O O Pa O Pa O V O O O O O V O O O Pa O O O O Pa", "tags": "0110111011010100010100100010011100100001110011011111110100010000010011112111221212211112112211111122211222221222112122222212122111112212221211111111111111111111111111111111", "positions_angstrom": [[2.528, 2.356, 7.913], [2.857, 8.021, 11.12], [9.132, 10.013, 10.891], [9.384, 2.866, 5.64], [2.288, 0.255, 18.373], [0.865, 4.567, 13.68], [8.991, 5.517, 12.415], [5.701, 1.542, 8.298], [4.038, 2.109, 10.322], [2.437, 8.576, 9.668], [9.777, 0.232, 5.91], [2.645, 3.905, 11.776], [1.121, 2.605, 8.687], [8.757, 9.551, 12.404], [4.651, 5.591, 5.371], [5.046, 5.304, 8.525], [5.757, 1.38, 6.686], [9.998, 9.175, 9.835], [10.267, 6.33, 7.726], [5.396, 0.797, 13.672], [6.161, 8.542, 8.028], [0.676, 4.146, 8.531], [5.02, 7.85, 12.809], [8.3, 8.687, 6.359], [2.06, 7.514, 8.511], [2.782, 2.344, 6.295], [5.036, 4.122, 13.436], [6.246, 7.569, 5.585], [6.214, 5.723, 7.493], [9.77, 7.625, 10.421], [1.11, 9.493, 9.852], [1.81, 5.111, 12.482], [2.756, 3.814, 5.607], [6.211, 10.37, 6.211], [6.588, 2.534, 10.882], [10.495, 1.789, 7.846], [9.468, 9.701, 8.365], [2.093, 6.323, 6.201], [4.251, 1.66, 6.072], [3.853, 9.204, 9.143], [1.379, 2.196, 10.224], [6.052, 8.597, 10.568], [6.706, 8.83, 6.531], [8.045, 3.649, 6.227], [3.408, 7.755, 12.608], [4.623, 2.37, 17.464], [3.29, 5.213, 6.189], [6.461, 6.118, 11.554], [7.439, 0.698, 15.427], [4.758, 6.683, 9.346], [4.052, 8.926, 16.694], [5.478, 4.072, 9.405], [7.874, 0.243, 12.947], [0.873, 5.809, 11.342], [1.117, 7.121, 7.24], [6.97, 1.132, 13.893], [1.428, 1.684, 5.646], [7.371, 4.934, 5.399], [9.78, 4.975, 8.492], [2.694, 2.389, 11.182], [6.162, 5.963, 5.888], [6.855, 2.518, 6.25], [9.676, 9.382, 6.794], [8.59, 4.231, 7.667], [10.389, 1.69, 6.214], [5.186, 8.258, 9.249], [3.717, 4.89, 7.719], [0.492, 8.458, 6.549], [6.352, 7.715, 11.885], [9.16, 5.188, 9.954], [5.489, 2.455, 9.684], [9.811, 6.129, 11.12], [4.342, 8.61, 24.393], [6.078, 1.158, 16.933], [9.145, 7.764, 19.472], [2.707, 3.148, 18.603], [2.593, 2.209, 23.962], [2.593, 7.458, 23.96], [0.837, 3.841, 18.43], [7.845, 6.169, 24.329], [5.856, 2.971, 19.644], [4.342, 4.794, 22.862], [6.093, 7.457, 23.961], [10.028, 2.386, 19.075], [7.956, 4.994, 20.697], [6.05, 2.77, 15.45], [9.308, -0.133, 18.318], [0.846, 10.044, 22.862], [7.474, 2.642, 13.427], [2.538, 5.658, 18.29], [0.841, 3.36, 24.386], [6.092, 8.924, 22.573], [2.58, 9.652, 19.94], [6.182, 1.097, 20.339], [4.611, 4.214, 18.656], [9.101, 8.39, 17.595], [7.958, 3.578, 19.166], [5.112, 7.918, 15.99], [0.844, 6.17, 24.329], [4.344, 0.92, 24.335], [2.594, 3.673, 22.571], [3.439, 0.551, 13.978], [2.762, 1.598, 17.08], [9.595, 8.928, 22.569], [2.595, 0.947, 22.381], [9.596, 6.199, 22.374], [9.593, 2.207, 23.955], [0.844, 8.611, 24.386], [9.498, 0.669, 20.19], [7.84, 3.358, 24.382], [6.09, 0.945, 22.375], [7.844, 0.918, 24.326], [9.593, 6.076, 20.291], [2.704, 6.308, 20.307], [6.093, 6.196, 22.377], [0.792, -0.186, 20.72], [6.091, 2.208, 23.956], [9.592, 3.676, 22.567], [9.598, 0.948, 22.373], [0.842, 4.793, 22.86], [2.596, 6.195, 22.377], [7.843, 10.042, 22.86], [8.53, 6.669, 16.42], [4.343, 3.361, 24.388], [7.041, 8.153, 17.844], [7.842, 4.793, 22.86], [4.343, 10.043, 22.866], [0.933, 5.106, 20.554], [5.291, 6.373, 18.552], [9.318, 3.11, 15.504], [4.103, 4.84, 20.51], [4.485, -0.208, 20.683], [2.596, 8.922, 22.569], [9.594, 7.46, 23.957], [7.724, -0.404, 20.718], [4.343, 6.168, 24.332], [0.843, 0.919, 24.332], [6.09, 3.675, 22.566], [4.192, 7.724, 20.668], [7.844, 8.609, 24.386], [2.526, 8.578, 16.396], [9.697, 9.714, 15.968], [7.993, 2.065, 20.508], [4.591, 4.853, 16.262], [2.856, 8.999, 13.554], [5.802, 8.216, 19.567], [4.162, 8.862, 18.328], [6.436, 6.25, 16.52], [2.862, 6.275, 12.959], [1.76, 0.346, 15.226], [6.749, 4.561, 17.79], [7.755, 8.236, 12.505], [9.591, 5.206, 14.767], [3.389, 2.391, 15.049], [0.887, 8.858, 14.891], [2.673, 1.313, 12.385], [1.658, 6.378, 16.888], [11.092, 4.977, 16.688], [0.912, 2.381, 16.941], [4.343, 0.001, 16.203], [6.131, 0.09, 18.596], [10.905, 7.627, 17.029], [4.691, 3.599, 15.036], [10.15, 9.381, 13.209], [2.412, 6.33, 15.508], [7.772, 2.083, 17.639], [6.939, 4.24, 12.302], [7.363, 5.313, 14.559], [9.513, 4.881, 18.694], [10.439, 7.032, 14.391], [1.691, 7.908, 19.739], [9.501, 1.372, 16.593]]}, "run_times": ["melt and quench of 2 cells with the learned potential PET-MAD, 64 runs (172 atoms): 1,989 to 6,439 s each on 4 vCPUs (AMD EPYC, Intel Xeon).", "r²SCAN relaxation, 128 runs (172 atoms): 423 to 2,079 s each on 16 vCPUs (AMD EPYC, Intel Xeon).", "HSE06 single point, 4 runs (172 atoms): 623 to 1,666 s each on 16 vCPUs (AMD EPYC, Intel Xeon)."]}